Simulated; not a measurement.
{"formula": "Cs2SO4", "space_group": "Pnma", "property": "point defect", "of": {"defect": "Cs vacancy", "site": ["Cs", "4c", 0.3264, 0.25, 0.9086]}, "method": {"name": "r²SCAN supercell at one k-point, searched from several starting structures in PBEsol, corrected for its size, and set against HSE06's band edges", "program": "VASP 6.6.1, with our DFT code for the band edges and the permittivity, and pydefect 0.10.1 for the correction", "known_error": "This sort of defect wasn't checked systematically, but donors' levels deeper than 0.1 eV were 0.4 eV from measured ones on average, and anion vacancies' 0.6 eV, and localised holes were up to 0.8 eV too deep; formation energies were 0.5 eV off for Schottky and Frenkel pairs, nearly all in halides, and a like calculation of neutral oxygen vacancies was 0.8 eV off."}, "notes": ["The remaining notes are on the crystal's structure and ground state.", "The gap in r²SCAN is typically 20 to 30% too narrow, by our tests."], "caution": "Some of these results are doubtful; see the notes after them.", "values": {"host_band_gap_eV": 7.02, "stable_charges": [0, -1], "further_charges_may_be_stable": true, "transition_levels": [{"charges": "0/-1", "above_valence_band_eV": 1.59, "below_conduction_band_eV": 5.43, "kind": "hole localised at the defect"}], "formation_energy_with_fermi_level_at_valence_band_top_eV": {"0": 0.97, "-1": 2.56}, "formation_energy_with_fermi_level_in_mid_gap_eV": -0.95, "growth_for_these_energies": {"favours_the_defect": "most", "chemical_potentials_from_elements_at_0_K_eV": {"Cs": -3.81}, "in_equilibrium_with": ["O₂ gas at 1000 K and 1 bar", "solid Cs₂S₂O₇ (structure by analogy)"]}, "opposite_growth": {"chemical_potentials_from_elements_at_0_K_eV": {"Cs": -0.34}, "in_equilibrium_with": ["solid Cs₂O from the Materials Project", "solid Cs₆OS₂ from Alexandria"], "adds_to_formation_energy_eV": 3.46}, "unpaired_electrons": {"0": 1, "-1": 0}, "capture_of_a_carrier": {"charge_before": 0, "captures": "electron", "zero_phonon_line_eV": 5.43, "relaxation_energy_eV": 1.28, "mean_phonon_energy_meV": 78, "huang_rhys_factor": null, "classical_barrier_to_nonradiative_capture_eV": 3.34, "emission_peak_if_radiative_eV": 4.14, "emission_width_at_300_K_eV": 0.78}}, "structure": {"cell": {"a": 8.279, "b": 6.259, "c": 10.962}, "sites": [["Cs", "4c", 0.0121, 0.25, 0.1982], ["Cs", "4c", 0.3264, 0.25, 0.9086], ["S", "4c", 0.2587, 0.25, 0.5828], ["O", "4c", 0.2026, 0.25, 0.4536], ["O", "4c", 0.4376, 0.25, 0.5881], ["O", "8d", 0.1949, 0.056, 0.6448]], "relaxed_in": "r²SCAN", "starting_structure": "a measured one from the Crystallography Open Database"}, "ground_state": {"method": "r²SCAN", "program": "our DFT code", "energy_above_hull_meV_per_atom": 0, "magnetic_order": "none"}, "notes_on_the_results": {"notes": ["Charges from +1 to −1 were calculated, in a supercell of 56 atoms whose images lie 10.4 Å apart. There, at one mean-value k-point, away from Γ, VASP relaxed six defect structures with PBEsol, and then, with r²SCAN, the best at each charge that the defect held. A relaxation stops, often at its first step in the second functional, once it is predicted to gain under 4 meV more in the first or 8 meV in the second, and that gain is counted. One that runs out of steps may have up to 50 meV left. The size correction (after Kumagai and Oba) uses a static permittivity of 6.4 to 7.0 by axis. Of two sites it is on the one that is lowest at a charge of −1, by 0.07 eV in PBEsol. Its other charges were started only there, and on another site its levels may differ.", "Aligned by the mean electrostatic potential, HSE06's valence-band top lies 0.84 eV below r²SCAN's, and its conduction-band bottom 0.15 eV above r²SCAN's, whose gap is 6.03 eV with the supercell's settings. Unless it is said below, a deep level stays put while those edges move, so its depth changes by that edge's shift.", "At the level (0/−1) the hole is localised on a pair of O that were 2.41 Å apart. Its energy is taken from the orbital that it empties, in the distorted cell with that orbital filled, since r²SCAN would spread it out, and moves with the valence-band top from r²SCAN to HSE06. It isn't known whether the defect can turn positive, since no starting structure put a second hole into the first one's distortion.", "At a charge of −1, its 11 nearest O (at first 3.18 to 3.63 Å away) move about 0.15 Å outwards, and its 4 nearest S (at first 3.58 to 3.73 Å away) move about 0.15 Å outwards. At a charge of 0 the defect has the localised hole. It is shared by two O, which close from 2.41 to 2.22 Å and hold 51% and 40% of its orbital.", "At a charge of 0 the defect can capture an electron from the conduction-band bottom, which frees 5.43 eV. The atoms then move, by 5.5 amu^½ Å in mass-weighted distance, and give 1.28 eV to phonons, so the emission peaks at 4.14 eV. Of that relaxation, 0.44 eV is the correction for the cell's size, mostly for the ions' polarisation beyond it. The motion and its forces are only those within the cell. By the forces that set off that motion, the phonons' mean energy is 78 meV, and so the Huang–Rhys factor is 17. That makes the band 0.74 eV wide at half its height in the cold, and 0.78 eV at 300 K. The two states' parabolas cross 3.3 eV up, which is the classical barrier to capture without light. Any error in HSE06's gap passes into these energies. Stiff modes rule the phonons' mean energy, and far softer ones the atoms' motion, so that Huang–Rhys factor can't be trusted. The electron is taken from its band's edge, though by this method it first traps itself in this crystal, by 0.71 eV, which would lower the zero-phonon line by as much. In our tests in GaN, this method's emission peaks were 0.15 to 0.9 eV too low.", "By this method a hole also traps itself in the perfect crystal, by 0.98 eV, so no more than the rest of its depth binds it to the defect.", "O₂ is taken as no richer than at 1000 K and 1 bar, and all else is at 0 K. With the Fermi level less than 4.46 eV below the conduction-band bottom its energy is below zero, so it would form until it had pushed the Fermi level back.", "HSE06 often makes so wide a gap too narrow, by a few tenths of an eV or, in the widest, by over 2 eV, so levels may lie further from one edge or both than is given, and one just inside the true gap may be missed. The edges' error also passes into the formation energies of charged states, and of those with a shallow or localised carrier.", "The remaining notes are on the crystal's structure and ground state.", "Learned potentials relaxed some other structures of this formula and put them higher, and DFT didn't calculate them, so one may still be lower."]}, "run_times": {"this_property": ["Our DFT code, r²SCAN single point (28 atoms, 24 k-points): 21 s on 4 vCPUs (Intel Xeon).", "Our DFT code, HSE06 single point with band energies (28 atoms, 12 k-points, bands at 1 k-point): 99 s on 16 vCPUs (Intel Xeon).", "Our DFT code, r²SCAN single point with band energies (28 atoms, 54 k-points, bands at 4 k-points): 9 s on 16 vCPUs (AMD EPYC).", "Our DFT code, r²SCAN DFPT Γ-point phonons, permittivity and Born charges with their ground state (28 atoms, 24 k-points, further k-points of its own for the field's response): 76 s on 16 vCPUs (AMD EPYC).", "pydefect, finite-size charge corrections, 16 runs: 1 to 4 s each on 4 vCPUs, summing to 40 s.", "Its runs, timed or not, include those on the perfect crystal, and any on an element, but not those behind its hull of competing phases."]}}